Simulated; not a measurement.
{"material": "amorphous SiO₂/largely crystalline HfO₂ with an oxide layer of 75% Yb and 25% Ta", "family": "dipole layers between amorphous silica and largely crystalline hafnia", "design": {"dopant": "Yb", "codopant": "Ta", "share": 25}, "added_cations_1e14_per_cm2": {"Ta": 1.81, "Yb": 5.44}, "method": "Learned potentials made this structure. NEP89 quenched the two films, and PET-MAD relaxed them, and then, with every mass set to 25 u, melted the middle of the stack at 5000 K, held it at 3200 K for 4.5 ps, cooled it to 1400 K in 9 ps and then to 100 K, and relaxed it. r²SCAN in VASP at 420 eV (PAW, Γ point, dipole correction) then relaxed it for up to 12 steps, towards 0.12 eV/Å. Atoms tagged 0 stayed where the potentials put them, and those tagged 2 moved as one body. A threshold shift is the vacuum step of a blank, which is the same stack with a layer of HfO₂, less this stack's. The learned potential is poor for open 4f shells, so it melted Lu in place of Yb, and only the DFT relaxation tells the two apart. There Yb is trivalent, with its 4f electrons held in the core, so their levels are left out of the gap. Our DFT code has no PAW file of Eu, Gd or Yb with 4f in the core, so VASP calculated these cells. The undoped ones are our DFT code's.", "check_against_measurements": "This method missed its check: for six elements, differences between mean shifts were 0.32 V off, where 0.25 was allowed and predicting no change gives 0.44. That supports a large change's direction, and not its size. The other quantities are unchecked. No measured shift was compared for Yb.", "limits": "There is no silicon channel, gate metal or fixed charge, and the layer was put at the interface by hand. The potentials have no explicit long-range electrostatics. PET-MAD's energies favour large dipoles more than r²SCAN's do, so it probably exaggerates differences between layers. The slab's free faces can set its gap. The melt's height is fixed by an assumed volume for each oxide, which the added thickness mostly repeats.", "note": "This is one small glass. Its step scatters from glass to glass by 0.6 to 1.2 V, depending on the layer, so only the mean of many is a prediction. A state's shares are of its weight inside VASP's PAW spheres, and another division would give other shares.", "zero_of_the_shifts": "The blank only adds HfO₂ to HfO₂, which should shift nothing, yet its vacuum step lies 0.26 ± 0.05 V from that of the stack with no layer, for an unknown cause. So the zero of these shifts is unsure by about that much, and those from the blank were mostly more negative than the measured ones.", "threshold_shift_of_all_cells_V": {"mean": 0.003, "standard_error": 0.075, "cells": 128, "mean_from_the_stack_with_no_layer": 0.268}, "r2SCAN": {"vacuum_step_hafnia_less_silica_eV": -2.413, "slab_gap_eV": 3.2, "highest_filled_state_shares": {"O": 0.96, "Si": 0.01, "Hf": 0.0, "Ta": 0.0, "Yb": 0.03}, "lowest_empty_state_shares": {"O": 0.14, "Si": 0.01, "Hf": 0.37, "Ta": 0.48, "Yb": 0.01}, "threshold_shift_V": 0.806, "largest_force_left_eV_per_angstrom": 0.137, "dopants": {"Ta": {"effective_coordination_number": 5.2, "oxygen_bond_angstrom": 1.947, "share_of_its_oxygens_on_Si": 0.09, "share_of_its_oxygens_on_Hf": 0.73}, "Yb": {"effective_coordination_number": 5.09, "oxygen_bond_angstrom": 2.186, "share_of_its_oxygens_on_Si": 0.33, "share_of_its_oxygens_on_Hf": 0.62}}, "Si_O_Si_bridges": 40, "oxygens_on_one_Si": 16, "O_O_bonds": 0}, "structure_from_the_learned_potentials": {"cell_angstrom": [10.5, 10.5, 29.0], "elements": "O O O Si O Si O Si O O O Si Si O Si O Si O O Si O O O Si Si O O O Si Si O Si O Si O Si O Si O Si O O Si O Si O O O O Si O O O O O O O O O O Si O Si O Si O O O O O Si O Hf Hf O Hf O O O O O O Hf O Hf Hf O Hf O Hf O O O O O Hf Hf Hf O O Hf O Hf O O O O Hf Hf O O O Hf O O O Hf O O Hf O O O Hf O O O O O O Hf O Hf O O O Hf O O Hf O O Hf O Ta O O O O O Yb O O O Yb Yb Yb O Yb O O Yb O Ta O O", "tags": "1110100110100011111010010000001110010101011001001011010100111100100011102221121221221211112211121112121211212121221211222122212121112122121212211111111111111111111111", "positions_angstrom": [[2.103, 7.903, 13.974], [2.777, 5.768, 9.92], [4.608, 0.04, 9.695], [3.048, 6.274, 8.422], [7.766, 6.678, 14.481], [3.704, 4.766, 5.957], [3.866, 1.414, 7.468], [3.481, 10.315, 10.825], [2.454, 5.232, 13.22], [5.513, 8.206, 5.342], [5.658, 3.656, 11.079], [8.765, 9.824, 6.275], [5.03, 0.634, 8.284], [2.208, 0.648, 5.518], [2.284, 1.794, 16.82], [5.532, 3.91, 16.365], [5.642, 7.234, 8.994], [8.467, 8.548, 11.377], [10.304, 2.725, 11.201], [8.962, 6.721, 6.466], [7.251, 5.676, 12.01], [8.94, 5.704, 7.746], [10.147, 10.12, 5.431], [1.927, 9.064, 12.801], [7.987, 1.631, 8.262], [7.657, 6.452, 5.496], [0.04, 3.918, 8.903], [5.44, 9.821, 7.393], [5.764, 9.775, 5.786], [8.961, 4.293, 8.542], [3.972, 0.941, 11.898], [6.875, 8.893, 11.419], [0.543, 1.504, 8.905], [3.611, 1.467, 5.867], [2.461, 5.691, 5.354], [6.655, 6.524, 13.281], [8.666, 0.412, 7.465], [9.006, 1.784, 11.327], [1.766, 6.825, 7.601], [0.868, 10.44, 9.001], [6.324, 6.992, 7.54], [8.007, 4.423, 9.849], [1.835, 6.271, 14.289], [6.371, 1.542, 8.334], [6.106, 6.777, 5.934], [8.402, 1.545, 9.828], [8.414, 3.063, 7.612], [5.112, 5.533, 5.531], [2.119, 10.413, 10.007], [1.471, 6.856, 5.992], [6.273, 8.334, 10.002], [10.216, 9.555, 9.712], [4.819, 0.511, 5.191], [0.52, 8.706, 12.092], [8.879, 8.308, 6.871], [5.752, 5.836, 9.826], [3.632, 4.993, 7.578], [3.628, 3.132, 5.545], [3.213, 8.989, 11.764], [9.528, 0.365, 11.922], [9.813, 9.417, 11.274], [6.542, 10.449, 11.624], [1.202, 9.896, 5.937], [1.726, 8.403, 5.457], [6.709, 4.862, 10.708], [1.096, 9.805, 7.541], [4.09, 7.516, 8.621], [7.354, 10.024, 5.458], [7.871, 2.395, 12.288], [2.234, 3.034, 10.385], [0.749, 2.822, 9.866], [10.402, 6.494, 5.724], [4.014, 9.398, 23.375], [9.271, 9.394, 23.388], [5.161, 0.646, 23.81], [5.965, 1.832, 12.167], [9.455, 4.269, 19.877], [0.234, 2.394, 21.991], [5.78, 0.875, 16.624], [5.486, 5.897, 21.99], [5.157, 4.148, 23.805], [4.039, 7.699, 19.908], [4.01, 5.895, 23.375], [8.017, 2.394, 21.805], [0.413, 4.258, 18.476], [1.352, 0.646, 22.273], [7.029, 5.771, 18.051], [3.588, 1.09, 13.95], [1.777, 4.087, 20.101], [8.186, 5.925, 19.7], [0.237, 9.395, 21.992], [8.012, 5.897, 21.804], [6.907, 0.748, 20.132], [1.517, 7.704, 20.123], [4.459, 5.498, 18.569], [1.346, 7.644, 22.269], [5.487, 0.592, 18.555], [2.851, 2.13, 19.677], [4.688, 2.813, 19.001], [2.72, 0.65, 23.748], [9.041, 5.689, 15.598], [10.414, 7.64, 23.803], [2.937, 6.076, 19.749], [5.156, 7.646, 23.806], [6.868, 4.184, 20.108], [4.431, 9.398, 18.165], [7.975, 0.646, 23.766], [2.938, 9.453, 19.563], [4.011, 2.395, 23.377], [1.567, 0.607, 20.093], [2.76, 5.892, 21.786], [2.824, 6.162, 15.596], [1.348, 4.144, 22.27], [2.765, 9.406, 21.788], [5.377, 7.91, 16.228], [5.492, 9.398, 21.996], [8.304, 2.454, 19.67], [6.922, 7.59, 20.157], [2.717, 4.147, 23.744], [9.268, 2.391, 23.387], [0.232, 5.892, 21.987], [9.809, 2.56, 18.006], [7.971, 7.646, 23.761], [6.602, 4.146, 22.287], [10.414, 4.142, 23.805], [9.707, 5.908, 17.627], [2.764, 2.393, 21.787], [1.967, 8.7, 17.753], [2.718, 7.648, 23.738], [9.394, 7.601, 19.752], [8.245, 9.356, 19.664], [6.34, 8.078, 12.768], [9.266, 5.892, 23.386], [8.506, 0.719, 16.112], [7.97, 4.145, 23.761], [8.02, 9.403, 21.805], [0.407, 7.612, 18.375], [10.418, 0.643, 23.808], [1.61, 5.922, 18.243], [6.606, 0.647, 22.29], [4.092, 9.918, 14.931], [5.491, 2.396, 21.997], [6.601, 7.647, 22.287], [5.954, 1.192, 14.087], [9.805, 0.652, 17.38], [9.256, 0.631, 19.338], [6.956, 9.456, 18.209], [5.34, 5.781, 13.778], [8.538, 3.903, 15.476], [3.177, 0.976, 17.871], [5.637, 7.622, 18.351], [7.15, 2.632, 18.045], [1.918, 3.057, 17.795], [0.951, 0.902, 16.499], [3.388, 4.413, 11.333], [4.09, 4.5, 14.761], [7.059, 2.368, 15.718], [4.133, 0.55, 20.14], [6.12, 9.735, 15.387], [4.313, 2.978, 13.252], [9.752, 9.251, 17.789], [3.327, 8.292, 16.057], [1.94, 0.034, 13.469], [5.806, 4.16, 18.223], [2.944, 2.331, 15.458], [0.294, 6.032, 14.743]]}, "structure_after_r2SCAN": {"cell_angstrom": [10.5, 10.5, 29.0], "elements": "O O O Si O Si O Si O O O Si Si O Si O Si O O Si O O O Si Si O O O Si Si O Si O Si O Si O Si O Si O O Si O Si O O O O Si O O O O O O O O O O Si O Si O Si O O O O O Si O Hf Hf O Hf O O O O O O Hf O Hf Hf O Hf O Hf O O O O O Hf Hf Hf O O Hf O Hf O O O O Hf Hf O O O Hf O O O Hf O O Hf O O O Hf O O O O O O Hf O Hf O O O Hf O O Hf O O Hf O Ta O O O O O Yb O O O Yb Yb Yb O Yb O O Yb O Ta O O", "tags": "1110100110100011111010010000001110010101011001001011010100111100100011102221121221221211112211121112121211212121221211222122212121112122121212211111111111111111111111", "positions_angstrom": [[2.017, 7.694, 13.809], [2.747, 5.771, 9.913], [4.57, -0.041, 9.641], [3.048, 6.274, 8.422], [7.557, 6.469, 14.444], [3.704, 4.766, 5.957], [3.866, 1.414, 7.468], [3.438, 10.192, 10.744], [2.339, 5.017, 13.091], [5.513, 8.206, 5.342], [5.677, 3.552, 10.963], [8.765, 9.824, 6.275], [5.03, 0.634, 8.284], [2.208, 0.648, 5.518], [2.127, 1.48, 16.513], [5.443, 3.578, 16.07], [5.626, 7.181, 8.976], [8.443, 8.474, 11.404], [10.271, 2.696, 11.21], [8.962, 6.721, 6.466], [7.163, 5.652, 11.934], [8.94, 5.704, 7.746], [10.147, 10.12, 5.431], [1.906, 8.901, 12.67], [7.987, 1.631, 8.262], [7.657, 6.452, 5.496], [0.04, 3.918, 8.903], [5.44, 9.821, 7.393], [5.764, 9.775, 5.786], [8.961, 4.293, 8.542], [3.938, 0.825, 11.801], [6.861, 8.829, 11.396], [0.501, 1.488, 8.92], [3.611, 1.467, 5.867], [2.461, 5.691, 5.354], [6.49, 6.431, 13.199], [8.666, 0.412, 7.465], [8.986, 1.733, 11.344], [1.766, 6.825, 7.601], [0.807, 10.419, 8.986], [6.324, 6.992, 7.54], [8.022, 4.41, 9.851], [1.708, 6.072, 14.137], [6.371, 1.542, 8.334], [6.106, 6.777, 5.934], [8.368, 1.546, 9.843], [8.414, 3.063, 7.612], [5.112, 5.533, 5.531], [2.044, 10.34, 10.011], [1.471, 6.856, 5.992], [6.259, 8.228, 10.022], [10.122, 9.544, 9.66], [4.819, 0.511, 5.191], [0.491, 8.587, 11.966], [8.879, 8.308, 6.871], [5.693, 5.744, 9.75], [3.632, 4.993, 7.578], [3.628, 3.132, 5.545], [3.21, 8.83, 11.648], [9.521, 0.301, 11.909], [9.776, 9.356, 11.225], [6.543, 10.386, 11.5], [1.202, 9.896, 5.937], [1.726, 8.403, 5.457], [6.676, 4.803, 10.632], [1.096, 9.805, 7.541], [4.09, 7.516, 8.621], [7.354, 10.024, 5.458], [7.822, 2.289, 12.328], [2.217, 3.006, 10.359], [0.72, 2.806, 9.868], [10.402, 6.494, 5.724], [3.853, 9.02, 23.027], [9.11, 9.016, 23.039], [5.0, 0.268, 23.461], [5.925, 1.74, 12.02], [9.281, 3.89, 19.577], [0.074, 2.015, 21.642], [5.721, 0.537, 16.367], [5.325, 5.519, 21.642], [4.996, 3.77, 23.456], [3.849, 7.32, 19.553], [3.849, 5.517, 23.026], [7.856, 2.016, 21.456], [0.24, 3.879, 18.2], [1.191, 0.268, 21.924], [6.857, 5.426, 17.754], [3.622, 0.896, 13.805], [1.603, 3.721, 19.792], [8.04, 5.557, 19.371], [0.076, 9.017, 21.644], [7.851, 5.519, 21.455], [6.732, 0.388, 19.796], [1.341, 7.328, 19.807], [4.287, 5.1, 18.285], [1.186, 7.266, 21.92], [5.307, 0.177, 18.225], [2.71, 1.749, 19.346], [4.552, 2.408, 18.691], [2.56, 0.272, 23.399], [8.907, 5.4, 15.379], [10.253, 7.262, 23.454], [2.763, 5.695, 19.412], [4.995, 7.268, 23.457], [6.705, 3.818, 19.795], [4.21, 9.007, 17.813], [7.814, 0.268, 23.417], [2.748, 9.073, 19.245], [3.85, 2.017, 23.029], [1.403, 0.243, 19.753], [2.599, 5.514, 21.437], [2.686, 5.956, 15.45], [1.187, 3.766, 21.922], [2.604, 9.028, 21.439], [5.246, 7.604, 15.928], [5.331, 9.02, 21.647], [8.167, 2.061, 19.346], [6.759, 7.204, 19.834], [2.556, 3.769, 23.395], [9.108, 2.013, 23.038], [0.071, 5.514, 21.638], [9.688, 2.146, 17.772], [7.81, 7.268, 23.412], [6.441, 3.768, 21.938], [10.253, 3.764, 23.456], [9.508, 5.535, 17.386], [2.603, 2.015, 21.438], [1.734, 8.394, 17.486], [2.557, 7.27, 23.389], [9.228, 7.23, 19.453], [8.072, 8.968, 19.328], [6.303, 8.059, 12.795], [9.105, 5.514, 23.038], [8.384, 0.355, 15.814], [7.81, 3.767, 23.412], [7.86, 9.025, 21.456], [0.231, 7.243, 18.079], [10.257, 0.265, 23.459], [1.412, 5.552, 17.949], [6.445, 0.269, 21.941], [4.058, 9.67, 14.703], [5.33, 2.018, 21.648], [6.44, 7.269, 21.939], [5.858, 0.919, 13.885], [9.682, 0.258, 17.083], [9.082, 0.225, 19.04], [6.75, 9.056, 17.918], [5.11, 5.697, 13.518], [8.47, 3.606, 15.26], [3.054, 0.639, 17.521], [5.465, 7.226, 18.032], [7.071, 2.337, 17.723], [1.741, 2.688, 17.539], [0.817, 0.559, 16.184], [3.42, 4.381, 11.238], [3.989, 4.335, 14.598], [6.987, 2.046, 15.434], [3.948, 0.156, 19.801], [6.082, 9.368, 15.072], [4.397, 2.833, 13.152], [9.538, 8.849, 17.489], [3.22, 8.116, 15.836], [1.942, -0.144, 13.359], [5.672, 3.779, 17.945], [2.797, 2.129, 15.209], [0.154, 5.848, 14.572]]}, "run_times": ["melt and quench of 2 cells with the learned potential PET-MAD, 64 runs (166 atoms): 2,061 to 5,567 s each on 4 vCPUs (AMD EPYC, Intel Xeon).", "r²SCAN relaxation in VASP, 128 runs (166 atoms): 935 to 7,889 s each on 16 vCPUs (AMD EPYC, Intel Xeon).", "HSE06 single point in VASP, 4 runs (166 atoms): 1,552 to 1,945 s each on 16 vCPUs (AMD EPYC)."]}